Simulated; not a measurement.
{"formula": "Nd3Te4", "space_group": "I-43d", "property": "relaxed structure and ground state", "method": {"name": "PBE", "program": "our DFT code", "in_general": "The crystal is relaxed with density functional theory in our DFT code, a plane-wave PAW code, using PBE, a GGA functional, with spin. DFT starts from a learned potential's guess (PET-MAD or PET-OMat) where that lies near the starting structure, and from the starting structure too where the guess goes far. A few collinear magnetic orders are tried wherever a moment survives, and the relaxation keeps the starting symmetry unless such an order lowers it. All this is at 0 K, for perfectly ordered crystals, without zero-point energy, spin–orbit coupling, a Hubbard U or long-range dispersion forces.", "caveats": ["Holding 4f in the core can leave false steps in formation energy against La and Lu, which keep it in the valence. We haven't measured them in PBE. A frozen 4f shell overstates the lanthanides' contraction. In our r²SCAN tests against measured cells, insulators' volumes were typically 2% too large with Pr or Nd and 1 to 2% too small with Dy to Tm, against 0.5% too large with Y, La or Lu.", "Our PAW files hold the 4f electrons of Nd in the core, as those of a trivalent ion, so its 4f moments and levels are left out unless a method treats that shell by name."]}, "notes": ["Nd is calculated as trivalent, with its 4f electrons held in the core, so their moment and levels are left out. Its PAW file is pslibrary's, regenerated by Quantum ESPRESSO 7.5's atomic code with an added f projector that was set by agreement with VASP.", "Holding 4f in the core can leave false steps in formation energy against La and Lu, which keep it in the valence. We haven't measured them in PBE. A frozen 4f shell overstates the lanthanides' contraction. In our r²SCAN tests against measured cells, insulators' volumes were typically 2% too large with Pr or Nd and 1 to 2% too small with Dy to Tm, against 0.5% too large with Y, La or Lu."], "values": {"volume_Å3_per_atom": 31.04, "density_g_per_cm3": 7.21, "formation_energy_eV_per_atom": -1.427, "band_gap_eV": 0.0, "magnetic_order_without_4f_moments": "none"}, "structure": {"cell": {"a": 9.544}, "sites": [["Nd", "12a", 0.375, 0, 0.25], ["Te", "16c", 0.0752, 0.0752, 0.0752]], "relaxed_in": "PBE", "starting_structure": "a measured one from the Crystallography Open Database", "before_relaxation": {"space_group": "I-43d", "cell": {"a": 9.43}, "sites": [["Nd", "12a", 0.375, 0, 0.25], ["Te", "16c", 0.083, 0.083, 0.083]]}}, "measured": ["Measured at an unlisted temperature: a = 9.430 Å (Inorganic Materials (USSR) 2, 1506, 1966; COD 1539507). The relaxed volume is 3.7% larger. In the measured cell, the relaxed fractional coordinates put every atom within 0.13 Å of its measured place."], "notes_on_the_results": {"notes": ["Relaxed Nd₃Te₄: space group I-43d, 14 atoms in the primitive cell, 31.04 Å³ per atom, 7.21 g/cm³", "Neighbours: Nd has 8 Te (4 at 3.22 and 4 at 3.39 Å). Te has 6 Nd (3 at 3.22 and 3 at 3.39 Å).", "Formation energy: −1.427 eV per atom, from double hcp Nd (space group P6_3/mmc) and trigonal Te (space group P3_121).", "Magnetism: no moments. No lower state came from starting with parallel or opposed spins. Nd's 4f moment is left out, since its 4f electrons are held in the core.", "Band gap (PBE): none, so it is a metal. The density of states at the Fermi level, averaged over about 0.1 eV, is 0.73 per eV per atom."]}, "run_times": {"this_calculation": ["Our DFT code, PBE single point, 9 runs (14 atoms): from 10 s (5×5×5 k-mesh, light settings) to 56 s (5×5×5 k-mesh, spin-polarised, light settings) on 4 vCPUs, summing to 3.8 min.", "Our DFT code, PBE single point, 3 runs (spin-polarised, light settings): from 31 s (14 atoms, 5×5×5 k-mesh) to 3.1 min (28 atoms, 64 k-points) on 16 vCPUs, summing to 4.4 min.", "Our DFT code, PBE relaxation (14 atoms, 5×5×5 k-mesh, 5 steps): 2.1 min on 4 vCPUs (Intel Xeon).", "Our DFT code, PBE single point with band energies (14 atoms, 5×5×5 k-mesh, bands at 29 k-points): 69 s on 4 vCPUs (Intel Xeon).", "Together these used 98 vCPU-minutes."]}}